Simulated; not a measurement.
{"formula": "CsTl", "space_group": "Fddd", "property": "effective masses", "method": {"name": "r²SCAN without spin–orbit coupling or phonons, as the bare bands' conductivity masses, averaged over each edge's carriers at 300 K", "program": "The DFT code and BoltzTraP2 26.3.1", "known_error": "In our tests against HSE06 with spin–orbit coupling, r²SCAN's mean masses were 8% off for the electrons of 12 semiconductors and 13% off for the holes of nine, which were mostly too light."}, "notes": ["A carrier's mass is the harmonic mean over directions.", "The distance to the next band is the least at one k-point, among the states within 0.1 eV of the edge.", "Coordinates of k are in the reciprocal axes of the conventional cell."], "caution": "The crystal's structure or ground state is in some doubt; see the notes after the results.", "structure": {"origin_choice": 2, "cell": {"a": 9.43, "b": 15.169, "c": 32.697}, "sites": [["Cs", "16f", 0.125, 0.2538, 0.125], ["Cs", "16g", 0.125, 0.125, 0.2749], ["Cs", "16g", 0.125, 0.125, 0.466], ["Tl", "16f", 0.125, 0.5027, 0.125], ["Tl", "32h", 0.0596, 0.3719, 0.9283]], "relaxed_in": "r²SCAN", "starting_structure": "a calculated one from the Open Quantum Materials Database"}, "values": {"electron_mass_mₑ": 0.52, "electron_masses_by_direction_mₑ": {"along a": 0.38, "along b": 0.51, "along c": 0.89}, "electron_density_of_states_mass_mₑ": 0.8, "effective_density_of_conduction_states_at_300_K_per_cm3": 1.8e+19, "conduction_bottom_at": "zone-boundary point k = (0, 1, 1)", "distance_to_the_next_conduction_band_eV": 0.0, "hole_mass_mₑ": 1.4, "hole_masses_by_direction_mₑ": {"along a": 0.59, "along b": 2.5, "along c": 14}, "hole_density_of_states_mass_mₑ": 2.5, "effective_density_of_valence_states_at_300_K_per_cm3": 9.9e+19, "valence_top_at": "Γ", "distance_to_the_next_valence_band_eV": 0.0}, "ground_state": {"method": "r²SCAN", "program": "dft", "energy_above_hull_meV_per_atom": 0, "magnetic_order": "none"}, "notes_on_the_results": {"notes": ["Two bands meet at the conduction bottom, to within 5 meV.", "Two bands meet at the valence top, to within 5 meV.", "The remaining notes are on the crystal's structure and ground state.", "The ground state's band edges weren't searched for again with spin–orbit coupling, so its gap with that may be too wide.", "In r²SCAN, a gap as narrow as this crystal's is often half the real one, or less."]}, "run_times": {"this_property": ["r²SCAN single point with band energies, 6 runs (24 atoms, 20 k-points): from 18 s (bands at 15 k-points) to 3.6 min (bands at 320 k-points) on 16 vCPUs (AMD EPYC), summing to 12 min.", "BoltzTraP2, band interpolation and Boltzmann transport (24 atoms, 13 bands, 526 irreducible k-points): 6 s on 4 vCPUs (AMD EPYC).", "Together these used 3.2 vCPU-hours."]}}